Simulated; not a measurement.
{"formula": "Nd(HF)(BF4)2F", "space_group": "P2_1/m", "property": "lattice thermal conductivity", "of": {"temperature_K": 300}, "method": {"name": "harmonic phonons by finite displacements in r²SCAN", "program": "Our DFT code for the forces and phonopy 4.13 for the interpolation, with our own scripts for the force constants and sums", "known_error": "In our tests of r²SCAN, 11 of 136 crystals with a measured structure had an imaginary mode, and in 7 crystals whose lowest mode was at 20i to 73i cm⁻¹, VASP's lay within 9 cm⁻¹ of it."}, "notes": ["Wavevectors q are in the reciprocal axes of the conventional cell.", "Our tests of these vibrations against measurement had no crystal with a partly filled 4f shell in the core.", "The remaining notes are on the crystal's structure and ground state.", "Nd is calculated as trivalent, with its 4f electrons held in the core, so their moment and levels are left out. Its PAW file is pslibrary's, regenerated with an added f projector that was set by agreement with VASP.", "The gap in r²SCAN is usually too narrow, but the 4f levels that are left out, above all Pr's and Tb's, can really lie inside a wide gap, and make the real one narrower still."], "caution": "Some of these results are doubtful; see the notes after them.", "structure": {"cell": {"a": 7.143, "b": 5.878, "c": 8.719, "beta": 112.97}, "sites": [["Nd", "2e", 0.2345, 0.25, 0.1574], ["B", "2e", 0.4219, 0.25, 0.8108], ["B", "2e", 0.739, 0.25, 0.5495], ["H", "2e", 0.9447, 0.25, 0.3616], ["F", "2a", 0, 0, 0], ["F", "2e", 0.2796, 0.25, 0.8868], ["F", "2e", 0.3298, 0.25, 0.6421], ["F", "2e", 0.5735, 0.25, 0.396], ["F", "2e", 0.9506, 0.25, 0.2532], ["F", "2e", 0.9196, 0.25, 0.524], ["F", "4f", 0.2683, 0.556, 0.3593], ["F", "4f", 0.4516, 0.5557, 0.1317]], "relaxed_in": "r²SCAN", "starting_structure": "a calculated one from the Materials Project"}, "values": {"conductivity_W_per_m_K": null}, "ground_state": {"method": "r²SCAN", "program": "our DFT code", "energy_above_hull_meV_per_atom": 0, "magnetic_order_without_4f_moments": "none"}, "notes_on_the_results": {"notes": ["No conductivity was calculated, since the Boltzmann equation needs every phonon to be real.", "There are imaginary modes at 1 of the 8 wavevectors that were calculated. The lowest calculated mode is 22i cm⁻¹ at q = (1/2, 0, 0). It has 99% of its kinetic energy on F. F moves furthest. So the crystal would probably distort at 0 K, unless zero-point motion prevents it. Heat can make such a structure stable, which harmonic phonons can't show."]}, "run_times": {"this_property": ["Our DFT code, r²SCAN single point (28 atoms, 48 k-points): 33 s on 4 vCPUs (AMD EPYC).", "Our DFT code, r²SCAN single point, 219 runs: from 9 s (28 atoms, 48 k-points) to 63 s (56 atoms, 24 k-points) on 16 vCPUs, summing to 1.8 h.", "Our DFT code, r²SCAN DFPT permittivity and Born charges with their ground state (28 atoms, 30 k-points): 1.7 min on 16 vCPUs (AMD EPYC).", "phonopy, phonon spectrum and thermal properties from given force constants (28 atoms): 24 s on 4 vCPUs (Intel Xeon).", "phonopy, phonon density of states from given force constants (28 atoms): 6 s on 4 vCPUs (Intel Xeon).", "Together these used 30 vCPU-hours."]}}